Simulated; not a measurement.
{"formula": "C12H10Br2O3", "space_group": "P-1", "property": "relaxed structure and formation energy", "method": {"name": "r²SCAN+rVV10", "program": "dft", "known_error": "On molecular and organic crystals with hydrogen in our tests, none with a Hubbard U, it put 14 formation energies 0.1 eV per atom below their measured enthalpies, and made volumes 5% too small, on average. Its competing phases and elements may have used any of our builds. Put on one zero, their energies agreed within 0.13 meV per atom in nine of ten, but about one magnetic run in fifty ended in another state."}, "notes": ["The hull is built from a list of measured and predicted phases of these elements, in the same method. Most of those were relaxed by a learned potential and then loosely by DFT, which in a few left the potential's cell as it was.", "The formation energy leaves out zero-point energy, which matters with so much hydrogen.", "The cohesive energy is relative to free atoms, and not to free molecules.", "An organic compound can lie far above the hull and still keep, since its bonds change only over high barriers.", "The groups are judged by their atoms' distances, and leave out bonds to metals.", "A label such as C1 counts that element's sites, in the structure's order.", "The formation energy is relative to graphite, H₂ molecules, O₂ molecules and solid Br₂.", "Our list of phases has no other structure of this formula, so none was compared.", "In a crystal of molecules, the gap in r²SCAN+rVV10 was typically 35 to 45% narrower than by G₀W₀ in our tests."], "structure": {"cell": {"a": 6.144, "b": 8.031, "c": 11.532, "alpha": 91.06, "beta": 96.02, "gamma": 89.34}, "sites": [["C", "2i", 0.0648, 0.163, 0.3041], ["C", "2i", 0.1168, 0.8157, 0.8965], ["C", "2i", 0.1095, 0.2077, 0.1783], ["C", "2i", 0.1335, 0.3115, 0.3774], ["C", "2i", 0.1857, 0.8694, 0.7128], ["C", "2i", 0.1882, 0.3864, 0.1876], ["C", "2i", 0.1895, 0.2523, 0.8396], ["C", "2i", 0.2007, 0.9674, 0.8321], ["C", "2i", 0.2001, 0.4342, 0.3126], ["C", "2i", 0.2669, 0.6812, 0.8576], ["C", "2i", 0.305, 0.7119, 0.7478], ["C", "2i", 0.404, 0.193, 0.9026], ["H", "2i", 0.1073, 0.8333, 0.9897], ["H", "2i", 0.127, 0.3169, 0.471], ["H", "2i", 0.106, 0.3468, 0.8878], ["H", "2i", 0.1496, 0.0492, 0.3348], ["H", "2i", 0.2072, 0.2942, 0.7513], ["H", "2i", 0.236, 0.1267, 0.1469], ["H", "2i", 0.3235, 0.5758, 0.9099], ["H", "2i", 0.3917, 0.6354, 0.6894], ["H", "2i", 0.4043, 0.2024, 0.9973], ["H", "2i", 0.4529, 0.7453, 0.1242], ["O", "2i", 0.0596, 0.1043, 0.8346], ["O", "2i", 0.2314, 0.4735, 0.1082], ["O", "2i", 0.4128, 0.0203, 0.8679], ["Br", "2i", 0.3007, 0.9872, 0.5878], ["Br", "2i", 0.3011, 0.644, 0.3675]], "relaxed_in": "r²SCAN+rVV10", "before_relaxation": {"source": "a measured one from the Crystallography Open Database", "space_group": "P-1", "cell": {"a": 6.251, "b": 8.187, "c": 11.784, "alpha": 91.43, "beta": 94.74, "gamma": 90.56}, "sites": [["C", "2i", 0.0621, 0.1635, 0.3043], ["C", "2i", 0.1102, 0.8171, 0.8899], ["C", "2i", 0.1108, 0.2076, 0.181], ["C", "2i", 0.1312, 0.3096, 0.3757], ["C", "2i", 0.1822, 0.8716, 0.7123], ["C", "2i", 0.1907, 0.3841, 0.1912], ["C", "2i", 0.1965, 0.2446, 0.8397], ["C", "2i", 0.1966, 0.9652, 0.8288], ["C", "2i", 0.1992, 0.4297, 0.3146], ["C", "2i", 0.2548, 0.6876, 0.851], ["C", "2i", 0.2953, 0.7173, 0.7459], ["C", "2i", 0.404, 0.185, 0.8968], ["H", "2i", 0.107, 0.828, 0.963], ["H", "2i", 0.113, 0.318, 0.46], ["H", "2i", 0.122, 0.33, 0.885], ["H", "2i", 0.137, 0.064, 0.329], ["H", "2i", 0.211, 0.285, 0.766], ["H", "2i", 0.217, 0.136, 0.158], ["H", "2i", 0.3, 0.606, 0.893], ["H", "2i", 0.361, 0.656, 0.7], ["H", "2i", 0.4, 0.199, 0.988], ["H", "2i", 0.472, 0.767, 0.129], ["O", "2i", 0.0632, 0.1007, 0.8333], ["O", "2i", 0.2366, 0.4695, 0.1153], ["O", "2i", 0.4067, 0.0159, 0.8648], ["Br", "2i", 0.2983, 0.9854, 0.5899], ["Br", "2i", 0.2986, 0.6362, 0.3682]]}}, "values": {"formation_energy_eV_per_atom": -0.135, "energy_above_hull_meV_per_atom": 318, "cohesive_energy_eV_per_atom": 4.85, "band_gap_eV": 3.07, "gap_is_direct": false, "least_direct_gap_eV": 3.09, "density_g_per_cm3": 2.13, "volume_Å3_per_atom": 10.48, "magnetic_order": "none", "covalent_groups_of_non_metals_per_formula_unit": {"C12H10Br2O3": 1}, "dimensions_of_bonding": 0, "is_polar": false, "nearest_neighbours_Å": {"C–H": 1.08, "C–O": 1.21, "C–C": 1.34, "C–Br": 1.88}, "neighbours": {"C1, C2 and C3": "1 H at 1.09 Å and 3 C at 1.49 to 1.57 Å", "C4 and C11": "1 H at 1.08 Å and 2 C at 1.34 to 1.49 Å (C–C–C 107 to 111°)", "C5": "3 C (1 at 1.49, 1 at 1.56 and 1 at 1.57 Å) and 1 Br at 1.94 Å", "C6": "1 O at 1.21 Å and 2 C at 1.48 and 1.52 Å", "C7 and C12": "2 H at 1.09 Å (110° apart), 1 O at 1.44 Å and 1 C at 1.51 Å (O–C–C 102 to 103°)", "C8": "2 O at 1.39 Å (108° apart) and 2 C at 1.56 and 1.57 Å", "C9": "2 C at 1.34 and 1.48 Å (112° apart) and 1 Br at 1.88 Å", "C10": "1 H at 1.08 Å and 2 C at 1.34 and 1.50 Å (C–C–C 108°)", "H1, H2, H3, H4, H5, H6, H7, H8, H9 and H10": "1 C at 1.08 to 1.09 Å", "O1 and O3": "2 C at 1.39 to 1.44 Å (108 to 109° apart)", "O2": "1 C at 1.21 Å", "Br1 and Br2": "1 C at 1.88 to 1.94 Å"}, "lowest_mixture_of_other_formulas": [{"formula": "C", "share_of_atoms": 0.426}, {"formula": "(H3O)Br", "space_group": "R3m", "share_of_atoms": 0.278, "formation_energy_eV_per_atom": -0.827, "structure_is_from": "the Materials Project"}, {"formula": "(H3O)Br·2H2O", "space_group": "Cc", "share_of_atoms": 0.204, "formation_energy_eV_per_atom": -0.978, "structure_is_from": "the Materials Project"}, {"formula": "CH4", "space_group": "I-43m", "share_of_atoms": 0.093, "formation_energy_eV_per_atom": -0.258, "structure_is_from": "the Materials Project"}], "energy_above_that_mixture_meV_per_atom": 318}, "measured": ["Measured at 293 K: a = 6.251 Å, b = 8.187 Å, c = 11.784 Å, α = 91.43°, β = 94.74° and γ = 90.56° (Gable et al., Acta Crystallographica C, 1998; COD 2006979). The relaxed volume is 5.8% smaller. In the measured cell, the relaxed fractional coordinates put every atom but H within 0.12 Å of its measured place, and every H within 0.35 Å. A measured place of H is often rough, above all where it was found with X-rays, which hardly see H and put it too near the atom that it is bonded to."], "notes_on_the_results": {"notes": ["DFT reaches this structure both by itself and after a learned potential has taken the relaxation's first steps. No distortion of lower symmetry was looked for, except any that an order of spins or orbitals brings, so the crystal may be unstable against one.", "Its volume ends 6% smaller than in the measured structure from which it began. The calculation leaves out thermal and zero-point expansion.", "The strongest bonds, judged by their lengths, form separate C₁₂H₁₀O₃Br₂ groups, and the shortest contact between those is H–H at 2.20 Å. Between atoms other than H it is O–O at 3.14 Å.", "No moments survive from a start with parallel spins.", "The band gap is indirect, from the zone-boundary point k = (0.5, 0.5, 0) to a point near k = (−0.33, 0.11, 0.01). The least direct gap lies at a point near k = (−0.31, 0.31, 0.05). Here k is in the reciprocal axes of the conventional cell."]}, "run_times": {"relaxation_and_ground_state": ["The learned potential PET-MAD, first guess at the structure, which DFT may not use (54 atoms): 42 s on 4 vCPUs (AMD EPYC).", "r²SCAN+rVV10 single point, 2 runs (54 atoms, 16 k-points, spin-polarised): 15 to 16 s each on 16 vCPUs (Intel Xeon).", "r²SCAN+rVV10 relaxation, 4 runs (54 atoms): from 12 s (12 k-points, 8 steps) to 31 s (16 k-points, 13 steps) on 16 vCPUs, summing to 86 s.", "r²SCAN+rVV10 single point with band energies, 2 runs (54 atoms, 16 k-points): 17 s (bands at 53 k-points) and 29 s (bands at 82 k-points) on 16 vCPUs (Intel Xeon).", "Together these used 46 vCPU-minutes."]}}